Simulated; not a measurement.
{"formula": "La2RhIr3Sb4", "space_group": "P-4m2", "property": "relaxed structure and formation energy", "method": {"name": "r²SCAN", "program": "our DFT code", "known_error": "On compounds other than oxides and halides in our tests, it missed measured formation enthalpies by 0.06 eV per atom and volumes by 1.6% on average. Its competing phases and elements may have used any of our builds. Put on one zero, their energies agreed within 0.13 meV per atom in nine of ten, but about one magnetic run in fifty ended in another state."}, "notes": ["A learned potential took the relaxation's first steps, and DFT finished it. No distortion of lower symmetry was looked for, except any that an order of spins or orbitals brings, so the crystal may be unstable against one.", "The values with spin–orbit coupling rest on a further run, with no atom moved and the spins started along c. All the others leave it out. In our tests on six compounds, our DFT code and VASP differed by 0.01 eV per atom on average in the coupling's effect on the formation energy.", "The hull is built from a list of measured and predicted phases of these elements, in the same method. Most of those were relaxed by a learned potential and then loosely by DFT, which in a few left the potential's cell as it was.", "In our tests the cohesive energies of 22 transition metals missed by 0.4 eV per atom on average, and a compound carries its elements' errors in proportion.", "The states at the Fermi level are averaged over about 0.1 eV.", "A label such as Ir1 counts that element's sites, in the structure's order.", "The formation energy is relative to double hcp La, fcc Rh, fcc Ir and rhombohedral Sb.", "Our list of phases has no other structure of this formula, so none was compared.", "The magnetic orders were compared without spin–orbit coupling, which is strong on Rh, and can change which is lowest."], "caution": "Some of these results are doubtful; see the notes after them.", "structure": {"cell": {"a": 4.585, "c": 10.428}, "sites": [["La", "2g", 0, 0.5, 0.2478], ["Rh", "1a", 0, 0, 0], ["Ir", "1b", 0.5, 0.5, 0], ["Ir", "2g", 0, 0.5, 0.6202], ["Sb", "1c", 0.5, 0.5, 0.5], ["Sb", "1d", 0, 0, 0.5], ["Sb", "2g", 0, 0.5, 0.8695]], "relaxed_in": "r²SCAN", "before_relaxation": {"source": "a calculated one from the Alexandria database", "space_group": "P-4m2", "cell": {"a": 4.608, "c": 10.48}, "sites": [["La", "2g", 0, 0.5, 0.2464], ["Rh", "1a", 0, 0, 0], ["Ir", "1b", 0.5, 0.5, 0], ["Ir", "2g", 0, 0.5, 0.6221], ["Sb", "1c", 0.5, 0.5, 0.5], ["Sb", "1d", 0, 0, 0.5], ["Sb", "2g", 0, 0.5, 0.87]]}}, "values": {"formation_energy_eV_per_atom": -0.817, "energy_above_hull_meV_per_atom": 6, "cohesive_energy_eV_per_atom": 5.3, "band_gap_eV": 0.0, "states_at_fermi_level_per_eV_per_atom": 0.56, "unenhanced_sommerfeld_coefficient_mJ_per_K2_per_mol_of_atoms": 1.32, "density_g_per_cm3": 10.94, "volume_Å3_per_atom": 21.92, "magnetic_order": "antiferromagnetic", "kind_of_order_is_decided_in_this_method": false, "net_moment_μB_per_formula_unit": 0.0, "formation_energy_with_spin_orbit_eV_per_atom": -0.803, "band_gap_with_spin_orbit_eV": 0.0, "states_at_fermi_level_with_spin_orbit_per_eV_per_atom": 0.6, "dimensions_of_bonding": 3, "is_polar": false, "nearest_neighbours_Å": {"Ir–Sb": 2.6, "Rh–Sb": 2.67, "La–Rh": 3.45}, "neighbours": {"La": "2 Rh at 3.45 Å, 6 Ir (2 at 3.45 and 4 at 3.52 Å) and 8 Sb (4 at 3.46 and 4 at 3.49 Å) [1 more Sb at 3.95 Å]", "Rh": "4 Sb at 2.67 Å, 4 Ir at 3.24 Å and 4 La at 3.45 Å", "Ir1": "4 Sb at 2.67 Å, 4 Rh at 3.24 Å and 4 La at 3.45 Å", "Ir2": "5 Sb (1 at 2.60 and 4 at 2.61 Å) and 4 La at 3.52 Å", "Sb1 and Sb2": "4 Ir at 2.61 Å, 4 Sb at 3.24 Å and 4 La at 3.49 Å", "Sb3": "3 Ir (1 at 2.60 and 2 at 2.67 Å), 2 Rh at 2.67 Å and 4 La at 3.46 Å [1 more La at 3.95 Å]"}, "lowest_mixture_of_other_formulas": [{"formula": "LaRhIrSb2", "space_group": "P4/nmm", "share_of_atoms": 0.5, "formation_energy_eV_per_atom": -0.872, "structure_is_from": "OQMD"}, {"formula": "La2Ir3Sb4", "space_group": "Pnma", "share_of_atoms": 0.45, "formation_energy_eV_per_atom": -0.86, "structure_is_from": "the Materials Project"}, {"formula": "Ir", "share_of_atoms": 0.05}], "energy_above_that_mixture_meV_per_atom": 6}, "notes_on_the_results": {"notes": ["The magnetic order is undecided, since the lowest states are too close to rank with confidence. DFT often gives a metal weak moments that the real one lacks, so this one's may not be real."]}, "run_times": {"relaxation_and_ground_state": ["The learned potential PET-MAD, first guess at the structure, which DFT may not use (10 atoms): 10 s on 4 vCPUs (AMD EPYC).", "Our DFT code, r²SCAN single point, 8 runs (10 atoms): from 17 s (196 k-points, light settings) to 62 s (384 k-points, spin-polarised) on 4 vCPUs, summing to 4.2 min.", "Our DFT code, r²SCAN single point, 9 runs (spin-polarised): from 21 s (20 atoms, 98 k-points, light settings) to 50 s (20 atoms, 256 k-points) on 16 vCPUs (AMD EPYC), summing to 5.6 min.", "Our DFT code, r²SCAN relaxation, 3 runs (spin-polarised): from 21 s (10 atoms, 192 k-points, 6 steps) to 64 s (20 atoms, 256 k-points, 4 steps) on 16 vCPUs (AMD EPYC), summing to 2.1 min.", "Our DFT code, r²SCAN single point (10 atoms, 196 k-points, spin-polarised, light settings): 77 s on 4 vCPUs (AMD EPYC).", "Our DFT code, r²SCAN single point, 2 runs (20 atoms, spin-polarised, light settings): 98 s (108 k-points) and 1.8 min (128 k-points) on 16 vCPUs (AMD EPYC).", "Our DFT code, r²SCAN single point with band energies (20 atoms, 256 k-points, bands at 75 k-points, spin-polarised): 1.7 min on 16 vCPUs (AMD EPYC).", "Our DFT code, r²SCAN single point with density of states (20 atoms, 50 k-points, 400-point k-mesh for the density of states, spin-polarised): 40 s on 16 vCPUs (AMD EPYC).", "Our DFT code, r²SCAN+SOC single point with density of states (20 atoms, 50 k-points, 400-point k-mesh for the density of states): 95 s on 16 vCPUs (AMD EPYC).", "Together these used 4.4 vCPU-hours."]}}